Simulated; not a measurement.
{"material": "LiCaPb", "space_group": "P-6m2 (187)", "method": "Plane-wave PAW DFT in our DFT code, on a perfect, fully ordered crystal, which may really be disordered, or stable only at another pressure or temperature. The main method, r²SCAN, relaxed it at 0 K within its space group, and searched its primitive cell for a lower electronic or magnetic state. Its Fermi surface is in r²SCAN, PBEsol, LAK (the meta-GGA of Lebeda, Aschebrock and Kümmel), HSE06 and r²SCAN with spin–orbit coupling, all from that structure and any moments, with no further search. Spin–orbit coupling is left out unless it's named. The interpolated bands were cut into sheets at a row of energies, for a thermal mean at 295 K, and Chambers's formula was summed over the electrons' semiclassical orbits on them, without magnetic breakdown. Except in any section on phonons, the scattering isn't calculated. Every state is assumed to have either the same mean free path λ or the same relaxation time, whose size then cancels from the weak-field Hall coefficient.", "definitions": "The Hall tensor R is that of E = (R B) × J, and is negative for electrons. Its mean is a third of its trace. The Hall density is 1/|eR|, from that mean, and counts the carriers only for a single round pocket. ρλ is the resistivity times an equal path, and its mean is that of the mean conductivity. The Hall mobility is the size of the mean R over the mean resistivity, so in an anisotropic metal it mixes directions. It's left out where the anisotropy is extreme, or puts it above the mobility for every choice of axes. The ballistic conductance is per area of the named plane. x lies along a, y in the plane of a and b, and z at right angles to both.", "tests": "Our tests, as shares of a Hall tensor's largest component (or of 0.5e-10 m³/C, if that is more), for assumed scattering: in the main method, finer meshes and sheets moved about 4,000 metals' tensors at 0 K by a median 0.3%, about one in 100 by over 10%, and the worst by 56%. Our own sum over the triangles stands in for the orbits where the usual sheets failed, where ρλ differs over tenfold between directions, or where the tensors at 0 and 295 K lie very far apart. In PBEsol, VASP with BoltzTraP2 repeated 131 cells of up to 8 atoms within a median 2.5% for equal paths and 5% for equal times, though a tenth were over about 20% off, and the worst 73%. The finer settings moved the mean transverse magnetoresistance at 100 T nm by a median 0.3% of itself and up to 20%, where it's over 0.001%. HSE06's k-mesh is twice as coarse as the others', and neither it nor the phonons' meshes were tested.", "lab_check": "Our Hall coefficients missed their lab check, which was fixed beforehand for equal paths. In 15 nonmagnetic compounds at room temperature, two of them silicides and none an aluminide, the main method's differed from the measured ones by a median 59%, with one sign wrong, and 5 of 14 elements' signs were wrong too. For equal times the compounds' differed by 57%, with no sign wrong. With the phonons' own scattering they differed by 39%, with no sign wrong, in the 14 that gave a value. Most of the measurements are of films or were read off figures, and three doubtful ones were left out. Other studies of three of our worst misses, which we looked for only afterwards, differ from those used by up to tenfold and lie nearer to ours, so these figures may overstate our errors up to twofold.", "doubts": ["Some of these results are doubtful; see the notes after them."], "with_the_phonons'_scattering": "Its phonons weren't calculated, so its stability is unchecked too.", "Hall_coefficient_at_295_K_for_assumed_scattering_1e-10_m3_C": {"r²SCAN": {"equal_mean_free_paths": {"field along a": 14.3, "field along c": 15.8, "mean": 14.8}, "equal_relaxation_times": {"field along a": 19.6, "field along c": 18.6, "mean": 19.3}}, "PBEsol": {"equal_mean_free_paths": {"field along a": 14.4, "field along c": 15.9, "mean": 14.9}, "equal_relaxation_times": {"field along a": 18.7, "field along c": 18.9, "mean": 18.8}}, "LAK": {"equal_mean_free_paths": {"field along a": 14.8, "field along c": 15.6, "mean": 15.1}, "equal_relaxation_times": {"field along a": 19.9, "field along c": 18.1, "mean": 19.3}}, "HSE06": {"equal_mean_free_paths": {"field along a": 14.1, "field along c": 15.9, "mean": 14.7}, "equal_relaxation_times": {"field along a": 18.7, "field along c": 18.4, "mean": 18.6}}, "r²SCAN with spin–orbit coupling": {"equal_mean_free_paths": {"field along a": 9.67, "field along c": 17.1, "mean": 12.1}, "equal_relaxation_times": {"field along a": 9.6, "field along c": 17.3, "mean": 12.2}}}, "its_mean_for_equal_paths": {"sign": "All 5 methods with a value have it positive, though they share that assumption.", "range_across_methods_1e-10_m3_C": 3.0, "as_percent_of_their_mean_size": 21.0}, "from_that_mean": {"r²SCAN": {"sign": "as of holes", "Hall_density_1e22_per_cm3": 0.42, "Hall_density_per_atom": 0.108, "Hall_mobility_for_each_nm_of_path_cm2_V_s": 4.25}, "PBEsol": {"sign": "as of holes", "Hall_density_1e22_per_cm3": 0.419, "Hall_density_per_atom": 0.108, "Hall_mobility_for_each_nm_of_path_cm2_V_s": 4.24}, "LAK": {"sign": "as of holes", "Hall_density_1e22_per_cm3": 0.415, "Hall_density_per_atom": 0.107, "Hall_mobility_for_each_nm_of_path_cm2_V_s": 4.27}, "HSE06": {"sign": "as of holes", "Hall_density_1e22_per_cm3": 0.425, "Hall_density_per_atom": 0.11, "Hall_mobility_for_each_nm_of_path_cm2_V_s": 4.23}, "r²SCAN with spin–orbit coupling": {"sign": "as of holes", "Hall_density_1e22_per_cm3": 0.514, "Hall_density_per_atom": 0.133, "Hall_mobility_for_each_nm_of_path_cm2_V_s": 2.89}}, "by_band_in_r²SCAN_for_equal_paths": {"about": "The bands near the Fermi level, upwards in energy, but for those with next to no part. Two that a screw axis sticks together on a face of the zone count as one.", "bands": [{"percent_of_the_conductivity": 0.0, "part_of_the_mean_Hall_coefficient_1e-10_m3_C": 0.031}, {"percent_of_the_conductivity": 7.4, "part_of_the_mean_Hall_coefficient_1e-10_m3_C": 2.51}, {"percent_of_the_conductivity": 24.6, "part_of_the_mean_Hall_coefficient_1e-10_m3_C": 6.61}, {"percent_of_the_conductivity": 33.8, "part_of_the_mean_Hall_coefficient_1e-10_m3_C": 3.34}, {"percent_of_the_conductivity": 34.2, "part_of_the_mean_Hall_coefficient_1e-10_m3_C": 2.35}]}, "magnetoresistance": {"about": "The rise of the resistivity in a field, in % and to no finer than 0.001, for equal paths. It depends only on the field times the path. A mean is over fields and currents along x, y and z. These values have no lab check.", "transverse_mean": {"r²SCAN": {"100 T nm": 1.3, "1000 T nm": 36.0}, "PBEsol": {"100 T nm": 1.4, "1000 T nm": 38.0}, "LAK": {"100 T nm": 1.4, "1000 T nm": 38.0}, "HSE06": {"100 T nm": 1.4, "1000 T nm": 37.0}, "r²SCAN with spin–orbit coupling": {"100 T nm": 1.1, "1000 T nm": 42.0}}, "longitudinal_mean": {"r²SCAN": {"100 T nm": 0.27, "1000 T nm": 3.2}, "PBEsol": {"100 T nm": 0.3, "1000 T nm": 3.5}, "LAK": {"100 T nm": 0.27, "1000 T nm": 3.0}, "HSE06": {"100 T nm": 0.32, "1000 T nm": 3.8}, "r²SCAN with spin–orbit coupling": {"100 T nm": 0.075, "1000 T nm": 1.2}}, "in_r²SCAN_at_100_T_nm": {"field along x": {"current along x": 0.25, "current along y": 0.53, "current along z": 3.2}, "field along y": {"current along x": 0.53, "current along y": 0.26, "current along z": 3.2}, "field along z": {"current along x": 0.3, "current along y": 0.3, "current along z": 0.3}}}, "Fermi_surface": {"r²SCAN": {"rho_lambda_1e-16_ohm_m2": {"along a": 33.7, "along c": 37.6, "mean": 34.9}, "mean_speed_1e5_m_s": 4.88, "ballistic_conductance_1e15_S_m2": {"(0001)": 0.204, "(10-10)": 0.213, "(11-20)": 0.218, "(10-11)": 0.216}}, "PBEsol": {"rho_lambda_1e-16_ohm_m2": {"along a": 33.6, "along c": 38.7, "mean": 35.1}, "mean_speed_1e5_m_s": 4.56, "ballistic_conductance_1e15_S_m2": {"(0001)": 0.199, "(10-10)": 0.213, "(11-20)": 0.219, "(10-11)": 0.216}}, "LAK": {"rho_lambda_1e-16_ohm_m2": {"along a": 32.6, "along c": 42.1, "mean": 35.2}, "mean_speed_1e5_m_s": 5.02, "ballistic_conductance_1e15_S_m2": {"(0001)": 0.19, "(10-10)": 0.217, "(11-20)": 0.223, "(10-11)": 0.218}}, "HSE06": {"rho_lambda_1e-16_ohm_m2": {"along a": 33.8, "along c": 36.8, "mean": 34.7}, "mean_speed_1e5_m_s": 5.41, "ballistic_conductance_1e15_S_m2": {"(0001)": 0.208, "(10-10)": 0.214, "(11-20)": 0.219, "(10-11)": 0.217}}, "r²SCAN with spin–orbit coupling": {"rho_lambda_1e-16_ohm_m2": {"along a": 36.8, "along c": 58.1, "mean": 41.9}, "mean_speed_1e5_m_s": 4.0, "ballistic_conductance_1e15_S_m2": {"(0001)": 0.153, "(10-10)": 0.192, "(11-20)": 0.199, "(10-11)": 0.188}}}, "at_0_K": {"Hall_coefficient_1e-10_m3_C": {"r²SCAN": {"equal_mean_free_paths": {"field along a": 14.3, "field along c": 15.8, "mean": 14.8}, "equal_relaxation_times": {"field along a": 19.6, "field along c": 18.6, "mean": 19.2}}, "r²SCAN with spin–orbit coupling": {"equal_mean_free_paths": {"field along a": 9.07, "field along c": 17.0, "mean": 11.7}, "equal_relaxation_times": {"field along a": 9.37, "field along c": 17.2, "mean": 12.0}}}, "largest_change_of_a_component_with_finer_meshes_and_sheets_in_r²SCAN": {"equal_mean_free_paths": {"1e-10_m3_C": 0.038, "percent_of_the_largest_component": 0.2}, "equal_relaxation_times": {"1e-10_m3_C": 0.04, "percent_of_the_largest_component": 0.2}}}, "copper_calculated_likewise": {"Hall_coefficient_at_295_K_1e-10_m3_C": {"with_the_phonons'_scattering": {"r²SCAN": -0.399, "PBEsol": -0.389, "RPBE": -0.477}, "equal_mean_free_paths": {"r²SCAN": -0.357, "PBEsol": -0.358, "LAK": -0.35, "HSE06": -0.375}, "equal_relaxation_times": {"r²SCAN": -0.452, "PBEsol": -0.453, "LAK": -0.444, "HSE06": -0.472}}, "transverse_magnetoresistance_at_100_T_nm_percent": {"r²SCAN": 0.027, "PBEsol": 0.027, "LAK": 0.027, "HSE06": 0.028}}, "structure_in_r²SCAN": {"conventional_cell": {"lengths_A": [4.9465, 4.9465, 10.9547], "angles_deg": [90.0, 90.0, 120.0]}, "primitive_vectors_A": [[4.9465, 0.0, 0.0], [-2.4733, 4.2838, 0.0], [0.0, 0.0, 10.9547]], "fractional_sites": [["Li", 0.0, 0.0, 0.0], ["Li", 0.3333, 0.6667, 0.3046], ["Li", 0.3333, 0.6667, 0.6954], ["Ca", 0.6667, 0.3333, 0.5], ["Ca", 0.6667, 0.3333, 0.1666], ["Ca", 0.6667, 0.3333, 0.8334], ["Pb", 0.3333, 0.6667, 0.0], ["Pb", 0.0, 0.0, 0.3473], ["Pb", 0.0, 0.0, 0.6527]]}, "notes_on_the_results": {"doubts": ["In HSE06 the program warned of a possible lower state, with a gap or unpaired spins, though true metals can get that warning too. None was searched for."]}, "run_times": ["r²SCAN relaxation of the crystal, with a search for lower electronic states, in our DFT code (9 atoms): 95 s on 32 vCPUs (Intel Xeon).", "r²SCAN Fermi sheets at 295 K, with their orbits in a magnetic field, in our DFT code (9 atoms): 727 s on 16 vCPUs (Intel Xeon).", "r²SCAN Fermi sheets at 0 K, with their orbits in a magnetic field, in our DFT code, 2 runs (9 atoms): 18 to 46 s each on 16 vCPUs (AMD EPYC, Intel Xeon).", "PBEsol Fermi sheets at 295 K, with their orbits in a magnetic field, in our DFT code (9 atoms): 114 s on 16 vCPUs (Intel Xeon).", "LAK Fermi sheets at 295 K, with their orbits in a magnetic field, in our DFT code (9 atoms): 366 s on 16 vCPUs (Intel Xeon).", "HSE06 Fermi sheets at 295 K, with their orbits in a magnetic field, in our DFT code (9 atoms): 415 s on 16 vCPUs (Intel Xeon).", "r²SCAN with spin–orbit coupling Fermi sheets at 295 K, with their orbits in a magnetic field, in our DFT code (9 atoms): 157 s on 16 vCPUs (Intel Xeon).", "r²SCAN with spin–orbit coupling Fermi sheets at 0 K, with their orbits in a magnetic field, in our DFT code (9 atoms): 130 s on 16 vCPUs (Intel Xeon)."]}